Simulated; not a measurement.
{"formula": "RhPd2Zn3", "space_group": "P4/mmm", "property": "relaxed structure and formation energy", "method": {"name": "r²SCAN", "program": "dft", "known_error": "On alloys and other crystals with few anions or none in our tests, it missed measured formation enthalpies by 0.05 eV per atom and volumes by 1.5% on average. Its competing phases and elements may have used one too. Put on one zero, their energies agreed within 0.13 meV per atom in nine of ten, but about one magnetic run in fifty ended in another state."}, "notes": ["A learned potential took the relaxation's first steps, and DFT finished it. No distortion of lower symmetry was looked for, except any that an order of spins or orbitals brings, so the crystal may be unstable against one.", "The hull is built from a list of measured and predicted phases of these elements, in the same method. Most of those were relaxed by a learned potential and then loosely by DFT, which in a few left the potential's cell as it was.", "In our tests the cohesive energies of 22 transition metals missed by 0.4 eV per atom on average, and a compound carries its elements' errors in proportion.", "The states at the Fermi level are averaged over about 0.1 eV.", "A label such as Zn1 counts that element's sites, in the structure's order.", "The formation energy is relative to fcc Rh, fcc Pd (ferromagnetic in r²SCAN, unlike the real metal; the moments lower that metal by about 10 meV per Pd atom) and hcp Zn.", "Our list of phases has no other structure of this formula, so none was compared."], "values": {"formation_energy_eV_per_atom": -0.578, "energy_above_hull_meV_per_atom": 1, "cohesive_energy_eV_per_atom": 3.59, "band_gap_eV": 0.0, "states_at_fermi_level_per_eV_per_atom": 0.21, "unenhanced_sommerfeld_coefficient_mJ_per_K2_per_mol_of_atoms": 0.5, "density_g_per_cm3": 10.36, "volume_Å3_per_atom": 13.67, "magnetic_order": "none", "dimensions_of_bonding": 3, "is_polar": false, "nearest_neighbours_Å": {"Rh–Zn": 2.57, "Pd–Zn": 2.61}, "neighbours": {"Rh": "8 Zn at 2.57 Å, 2 Pd at 2.99 Å and 4 Rh at 3.02 Å", "Pd": "8 Zn (4 at 2.61 and 4 at 2.64 Å), 1 Rh at 2.99 Å and 5 Pd (1 at 3.00 and 4 at 3.02 Å)", "Zn1": "8 Pd at 2.61 Å and 6 Zn (4 at 3.02 and 2 at 3.05 Å)", "Zn2": "4 Rh at 2.57 Å, 4 Pd at 2.64 Å and 6 Zn (1 at 2.86, 4 at 3.02 and 1 at 3.05 Å)"}, "lowest_mixture_of_other_formulas": [{"formula": "RhPd3Zn4", "space_group": "Pmmm", "share_of_atoms": 0.667, "formation_energy_eV_per_atom": -0.586, "structure_is_from": "Alexandria"}, {"formula": "RhPdZn2", "space_group": "P4/mmm", "share_of_atoms": 0.333, "formation_energy_eV_per_atom": -0.563, "structure_is_from": "OQMD"}], "energy_above_that_mixture_meV_per_atom": 1}, "structure": {"cell": {"a": 3.024, "c": 8.971}, "sites": [["Rh", "1a", 0, 0, 0], ["Pd", "2g", 0, 0, 0.3328], ["Zn", "1d", 0.5, 0.5, 0.5], ["Zn", "2h", 0.5, 0.5, 0.1595]], "relaxed_in": "r²SCAN", "before_relaxation": {"source": "a calculated one from the Alexandria database", "space_group": "P4/mmm", "cell": {"a": 3.061, "c": 9.088}, "sites": [["Rh", "1a", 0, 0, 0], ["Pd", "2g", 0, 0, 0.3328], ["Zn", "1d", 0.5, 0.5, 0.5], ["Zn", "2h", 0.5, 0.5, 0.1602]]}}, "notes_on_the_results": {"notes": ["The relaxed crystal is itself among the listed phases, one from Alexandria.", "No lower state came from starting with parallel spins."]}, "run_times": {"relaxation_and_ground_state": ["The learned potential PET-MAD, first guess at the structure, which DFT may not use (6 atoms): 15 s on 4 vCPUs (Intel Xeon).", "r²SCAN single point, 5 runs (6 atoms): from 9 s (1,024 k-points) to 13 s (384 k-points, spin-polarised, light settings) on 4 vCPUs (AMD EPYC), summing to 54 s.", "r²SCAN relaxation (6 atoms, 432 k-points, 5 steps): 15 s on 4 vCPUs (AMD EPYC).", "r²SCAN relaxation (6 atoms, 1,024 k-points, 4 steps): 8 s on 16 vCPUs (AMD EPYC).", "r²SCAN single point with band energies (6 atoms, 486 k-points, bands at 247 k-points): 17 s on 4 vCPUs (AMD EPYC).", "Together these used 8.9 vCPU-minutes."]}}